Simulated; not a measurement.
{"material": "amorphous SiO₂/largely crystalline HfO₂ with an oxide layer of 75% Ta and 25% Mg", "family": "dipole layers between amorphous silica and largely crystalline hafnia", "design": {"dopant": "Mg", "codopant": "Ta", "share": 75}, "added_cations_1e14_per_cm2": {"Mg": 1.81, "Ta": 5.44}, "method": "Learned potentials made this structure. NEP89 quenched the two films, and PET-MAD relaxed them, and then, with every mass set to 25 u, melted the middle of the stack at 5000 K, held it at 3200 K for 4.5 ps, cooled it to 1400 K in 9 ps and then to 100 K, and relaxed it. r²SCAN at 500 eV (PAW, Γ point, dipole correction) then relaxed it for up to 12 steps, towards 0.12 eV/Å. Atoms tagged 0 stayed where the potentials put them, and those tagged 2 moved as one body. The undoped stacks' and crystalline oxides' values were calculated beforehand in the DFT code, with the same PAW files. A threshold shift is the vacuum step of a blank, which is the same stack with a layer of HfO₂, less this stack's.", "check_against_measurements": "This method missed its check: for six elements, differences between mean shifts were 0.32 V off, where 0.25 was allowed and predicting no change gives 0.44. That supports a large change's direction, and not its size. The other quantities are unchecked.", "limits": "There is no silicon channel, gate metal or fixed charge, and the layer was put at the interface by hand. The potentials have no explicit long-range electrostatics. PET-MAD's energies favour large dipoles more than r²SCAN's do, so it probably exaggerates differences between layers. The slab's free faces can set its gap. The melt's height is fixed by an assumed volume for each oxide, which the added thickness mostly repeats.", "note": "This is one small glass. Its step scatters from glass to glass by 0.6 to 1.2 V, depending on the layer, so only the mean of many is a prediction. A state's shares are as the DFT code divides it among the atoms, and another division would give other shares.", "zero_of_the_shifts": "The blank only adds HfO₂ to HfO₂, which should shift nothing, yet its vacuum step lies 0.26 ± 0.05 V from that of the stack with no layer, for an unknown cause. So the zero of these shifts is unsure by about that much, and those from the blank were mostly more negative than the measured ones. This layer's mean shift is negative from the blank and positive from the stack with no layer, so the calculation doesn't show which way it moves a threshold.", "threshold_shift_of_all_cells_V": {"mean": -0.148, "standard_error": 0.067, "cells": 127, "mean_from_the_stack_with_no_layer": 0.116}, "r2SCAN": {"vacuum_step_hafnia_less_silica_eV": -1.665, "slab_gap_eV": 3.617, "highest_filled_state_shares": {"O": 0.92, "Si": 0.0, "Hf": 0.08, "Mg": 0.0, "Ta": 0.0}, "lowest_empty_state_shares": {"O": 0.32, "Si": 0.0, "Hf": 0.05, "Mg": 0.0, "Ta": 0.62}, "threshold_shift_V": 0.282, "largest_force_left_eV_per_angstrom": 0.12, "dopants": {"Mg": {"effective_coordination_number": 4.18, "oxygen_bond_angstrom": 2.047, "share_of_its_oxygens_on_Si": 0.33, "share_of_its_oxygens_on_Hf": 0.67}, "Ta": {"effective_coordination_number": 4.99, "oxygen_bond_angstrom": 1.94, "share_of_its_oxygens_on_Si": 0.15, "share_of_its_oxygens_on_Hf": 0.77}}, "Si_O_Si_bridges": 44, "oxygens_on_one_Si": 8, "O_O_bonds": 0}, "structure_from_the_learned_potentials": {"cell_angstrom": [10.5, 10.5, 29.0], "elements": "O O O O O O O O Si O Si O O O Si O Si O O Si O Si O O Si Si Si O O O Si O O O Si O Si O O O Si O O O O O O O O Si Si Si Si O Si O O O O Si O O Si O Si O Si O O O Si Si Hf O O Hf Hf O O O O Hf O O O O O Hf O Hf O O O O Hf O O Hf O Hf O Hf O O O O O O Hf O O O O Hf Hf Hf O Hf O O Hf O O O Hf O Hf O O O Hf Hf O O Hf O Hf O O O Hf O Hf O Mg O O O O Ta Mg O Ta O Ta O O O Ta O O Ta O O O O Ta O O", "tags": "0010101011011011001010000001111001010101011010001010001011110011101010112121222212122121111211212112121222112222121121221121221221221121111212111111111111111111111111111", "positions_angstrom": [[5.346, 7.885, 5.348], [6.791, 5.822, 5.749], [7.222, 10.494, 10.465], [0.037, 2.566, 6.564], [6.332, 6.369, 11.79], [3.437, 4.273, 7.983], [7.053, 3.927, 12.379], [1.665, 0.792, 5.596], [3.671, 8.2, 12.825], [7.923, 2.161, 9.997], [1.586, 2.216, 6.358], [7.395, 5.018, 9.848], [1.614, 9.841, 9.851], [2.336, 8.826, 7.095], [8.117, 0.682, 9.257], [1.665, 3.496, 9.797], [7.77, 0.373, 6.197], [4.191, 5.452, 5.725], [5.115, 4.275, 10.715], [1.474, 7.513, 7.571], [5.675, 1.796, 11.724], [8.383, 5.905, 6.018], [7.542, 0.557, 7.793], [5.347, 9.317, 7.545], [9.937, 8.491, 5.808], [5.214, 8.133, 8.659], [2.143, 9.734, 5.734], [10.071, 3.47, 11.882], [5.088, 8.6, 12.132], [3.901, 8.483, 9.503], [0.135, 10.202, 10.376], [5.153, 6.782, 7.744], [8.458, 3.424, 7.884], [3.484, 3.18, 12.4], [2.932, 2.97, 8.798], [3.35, 9.312, 13.971], [5.375, 6.476, 6.147], [7.71, 8.505, 12.177], [8.534, 5.994, 7.644], [2.512, 8.157, 11.668], [9.028, 3.075, 6.386], [9.742, 9.398, 13.709], [9.945, 4.841, 9.595], [8.937, 9.77, 5.898], [1.094, 5.288, 11.802], [9.098, 7.178, 5.272], [3.725, 9.862, 5.292], [1.899, 6.135, 6.791], [9.63, 0.108, 9.169], [8.52, 4.809, 8.754], [6.395, 7.94, 11.432], [2.922, 4.879, 6.552], [5.168, 9.394, 5.916], [10.449, 7.977, 7.263], [9.288, 8.45, 12.498], [0.84, 8.941, 5.029], [6.374, 8.038, 9.79], [0.198, 1.006, 11.322], [10.074, 8.905, 11.15], [9.886, 1.885, 12.404], [6.382, 10.398, 5.483], [2.355, 1.893, 7.745], [2.414, 8.442, 10.08], [3.934, 2.239, 9.811], [7.179, 1.432, 11.296], [8.192, 1.866, 5.689], [4.488, 2.855, 11.236], [2.261, 3.598, 5.761], [1.663, 7.307, 9.171], [8.988, 4.465, 5.534], [0.526, 4.264, 10.649], [6.516, 4.895, 11.196], [3.946, 2.398, 23.545], [9.347, 0.478, 20.351], [2.657, 4.151, 23.915], [2.698, 5.881, 19.7], [1.281, 4.149, 22.446], [0.158, 9.4, 22.149], [7.938, 5.893, 21.955], [7.933, 9.394, 21.954], [1.546, 4.154, 20.245], [3.943, 9.398, 23.546], [7.387, 4.238, 16.699], [5.412, 5.898, 22.148], [5.097, 7.648, 23.967], [1.599, 0.601, 20.184], [2.685, 9.398, 21.963], [0.413, 10.497, 14.842], [10.197, 2.206, 18.589], [6.772, 3.574, 14.335], [6.875, 4.055, 20.158], [7.903, 7.646, 23.907], [6.666, 0.928, 20.292], [2.5, 9.176, 17.812], [1.28, 7.65, 22.447], [4.439, 8.003, 15.974], [2.652, 0.648, 23.917], [2.857, 9.328, 19.8], [8.342, 7.68, 20.085], [3.948, 5.898, 23.543], [6.027, 5.45, 14.568], [6.532, 4.149, 22.44], [1.064, 8.0, 20.246], [10.343, 7.65, 23.971], [5.099, 4.148, 23.968], [2.655, 7.651, 23.919], [4.907, 2.779, 15.108], [9.42, 3.992, 20.257], [9.191, 9.398, 23.538], [2.688, 5.902, 21.962], [0.161, 2.4, 22.149], [5.407, 9.4, 22.151], [1.384, 8.826, 15.661], [9.193, 2.399, 23.539], [1.462, 2.418, 19.281], [7.816, 7.89, 18.0], [5.094, 0.649, 23.97], [8.924, 2.165, 16.693], [7.901, 0.65, 23.903], [10.342, 0.649, 23.967], [9.746, 9.109, 20.158], [6.784, 6.22, 18.72], [7.904, 4.151, 23.916], [10.086, 3.839, 16.546], [6.524, 0.65, 22.438], [7.935, 2.407, 21.955], [5.753, 4.437, 18.427], [0.164, 5.901, 22.154], [10.346, 4.147, 23.969], [2.446, 0.84, 15.559], [1.278, 0.649, 22.445], [9.193, 5.897, 23.541], [8.301, 1.473, 12.472], [1.757, 6.062, 17.784], [6.527, 7.65, 22.437], [3.714, 7.565, 19.897], [1.407, 4.71, 16.291], [4.326, 0.125, 19.456], [0.066, 1.684, 13.824], [2.686, 2.396, 21.964], [8.353, 5.549, 19.94], [5.409, 2.4, 22.15], [8.525, 2.207, 19.962], [7.569, 1.853, 18.156], [0.875, 7.929, 17.43], [0.013, 6.095, 15.37], [4.813, 5.51, 17.062], [9.27, 6.018, 18.056], [9.687, 6.906, 12.838], [4.56, 6.182, 15.368], [2.765, 4.789, 13.104], [7.869, 7.141, 16.138], [3.195, 9.44, 15.951], [6.711, 9.541, 18.092], [3.843, 2.013, 16.366], [3.678, 6.708, 13.502], [5.016, 2.44, 17.916], [1.12, 4.204, 14.201], [5.893, 0.65, 18.613], [4.158, 4.675, 19.517], [8.666, 4.628, 14.324], [10.259, 5.214, 13.454], [4.592, 0.269, 16.714], [7.744, 2.085, 15.14], [9.696, 8.75, 18.166], [9.875, 0.503, 16.338], [8.766, 5.493, 16.29], [3.115, 4.961, 15.231], [2.338, 2.967, 17.371]]}, "structure_after_r2SCAN": {"cell_angstrom": [10.5, 10.5, 29.0], "elements": "O O O O O O O O Si O Si O O O Si O Si O O Si O Si O O Si Si Si O O O Si O O O Si O Si O O O Si O O O O O O O O Si Si Si Si O Si O O O O Si O O Si O Si O Si O O O Si Si Hf O O Hf Hf O O O O Hf O O O O O Hf O Hf O O O O Hf O O Hf O Hf O Hf O O O O O O Hf O O O O Hf Hf Hf O Hf O O Hf O O O Hf O Hf O O O Hf Hf O O Hf O Hf O O O Hf O Hf O Mg O O O O Ta Mg O Ta O Ta O O O Ta O O Ta O O O O Ta O O", "tags": "0010101011011011001010000001111001010101011010001010001011110011101010112121222212122121111211212112121222112222121121221121221221221121111212111111111111111111111111111", "positions_angstrom": [[5.346, 7.885, 5.348], [6.791, 5.822, 5.749], [7.356, 10.502, 10.456], [0.037, 2.566, 6.564], [6.419, 6.335, 11.76], [3.437, 4.273, 7.983], [7.173, 3.864, 12.28], [1.665, 0.792, 5.596], [3.687, 8.121, 12.748], [7.964, 2.195, 9.976], [1.586, 2.216, 6.358], [7.313, 4.964, 9.769], [1.656, 9.84, 9.83], [2.336, 8.826, 7.095], [8.182, 0.728, 9.226], [1.655, 3.458, 9.765], [7.77, 0.373, 6.197], [4.191, 5.452, 5.725], [5.058, 4.272, 10.868], [1.474, 7.513, 7.571], [5.727, 1.753, 11.668], [8.383, 5.905, 6.018], [7.542, 0.557, 7.793], [5.347, 9.317, 7.545], [9.937, 8.491, 5.808], [5.214, 8.133, 8.659], [2.143, 9.734, 5.734], [10.159, 3.436, 11.851], [5.104, 8.518, 12.072], [3.902, 8.451, 9.503], [0.168, 10.218, 10.315], [5.153, 6.782, 7.744], [8.458, 3.424, 7.884], [3.412, 2.964, 12.353], [2.932, 2.97, 8.798], [3.379, 9.288, 13.831], [5.375, 6.476, 6.147], [7.734, 8.493, 12.162], [8.534, 5.994, 7.644], [2.493, 8.091, 11.636], [9.028, 3.075, 6.386], [9.879, 9.394, 13.538], [9.923, 4.844, 9.618], [8.937, 9.77, 5.898], [1.178, 5.275, 11.716], [9.098, 7.178, 5.272], [3.725, 9.862, 5.292], [1.899, 6.135, 6.791], [9.727, 0.249, 9.102], [8.52, 4.809, 8.754], [6.44, 7.902, 11.398], [2.922, 4.879, 6.552], [5.168, 9.394, 5.916], [10.449, 7.977, 7.263], [9.333, 8.442, 12.368], [0.84, 8.941, 5.029], [6.4, 8.04, 9.765], [0.259, 0.934, 11.375], [10.027, 8.889, 10.968], [9.956, 1.871, 12.414], [6.382, 10.398, 5.483], [2.355, 1.893, 7.745], [2.412, 8.419, 10.059], [3.988, 2.242, 9.755], [7.253, 1.446, 11.27], [8.192, 1.866, 5.689], [4.491, 2.766, 11.228], [2.261, 3.598, 5.761], [1.647, 7.291, 9.165], [8.988, 4.465, 5.534], [0.542, 4.242, 10.615], [6.532, 4.853, 11.178], [4.189, 2.311, 23.329], [9.587, 0.41, 20.161], [2.9, 4.064, 23.699], [2.944, 5.793, 19.487], [1.524, 4.063, 22.229], [0.402, 9.313, 21.932], [8.182, 5.806, 21.738], [8.176, 9.308, 21.738], [1.781, 4.09, 20.043], [4.186, 9.311, 23.33], [7.509, 4.188, 16.488], [5.655, 5.812, 21.931], [5.34, 7.561, 23.75], [1.825, 0.488, 19.986], [2.928, 9.311, 21.746], [0.628, 10.407, 14.666], [10.456, 2.132, 18.407], [6.971, 3.468, 14.25], [7.122, 3.96, 19.93], [8.146, 7.56, 23.69], [6.886, 0.86, 20.074], [2.689, 9.064, 17.638], [1.523, 7.564, 22.231], [4.602, 7.946, 15.744], [2.895, 0.561, 23.701], [3.106, 9.23, 19.603], [8.573, 7.608, 19.893], [4.192, 5.811, 23.327], [6.149, 5.35, 14.419], [6.775, 4.063, 22.224], [1.302, 7.91, 20.047], [10.586, 7.564, 23.754], [5.342, 4.062, 23.752], [2.898, 7.564, 23.702], [5.127, 2.64, 14.87], [9.659, 3.912, 20.071], [9.434, 9.311, 23.322], [2.932, 5.815, 21.746], [0.404, 2.314, 21.933], [5.65, 9.314, 21.934], [1.542, 8.745, 15.506], [9.436, 2.312, 23.322], [1.705, 2.333, 19.123], [8.025, 7.833, 17.825], [5.338, 0.563, 23.754], [9.21, 2.017, 16.494], [8.145, 0.564, 23.687], [10.585, 0.562, 23.751], [9.983, 9.041, 19.958], [7.02, 6.139, 18.542], [8.148, 4.065, 23.7], [10.262, 3.762, 16.371], [6.768, 0.563, 22.222], [8.178, 2.32, 21.739], [5.974, 4.378, 18.231], [0.407, 5.814, 21.938], [10.589, 4.061, 23.753], [2.612, 0.784, 15.404], [1.521, 0.563, 22.229], [9.436, 5.81, 23.325], [8.362, 1.496, 12.461], [1.98, 5.985, 17.586], [6.77, 7.563, 22.221], [3.967, 7.474, 19.692], [1.601, 4.595, 16.149], [4.553, 0.046, 19.241], [0.123, 1.708, 13.853], [2.93, 2.309, 21.747], [8.598, 5.472, 19.738], [5.652, 2.314, 21.933], [8.755, 2.132, 19.747], [7.817, 1.759, 17.934], [1.051, 7.822, 17.225], [0.171, 6.077, 15.234], [5.006, 5.554, 16.961], [9.507, 5.944, 17.881], [9.75, 6.901, 12.7], [4.703, 6.081, 15.226], [2.892, 4.684, 12.986], [8.052, 7.064, 15.979], [3.373, 9.372, 15.807], [6.914, 9.476, 17.885], [4.034, 1.954, 16.154], [3.694, 6.623, 13.426], [5.239, 2.375, 17.682], [1.287, 4.219, 14.089], [6.116, 0.596, 18.394], [4.382, 4.553, 19.337], [8.836, 4.577, 14.196], [10.404, 5.252, 13.363], [4.772, 0.21, 16.516], [7.926, 1.974, 15.049], [9.899, 8.673, 17.979], [10.132, 0.336, 16.211], [8.937, 5.415, 16.142], [3.36, 4.734, 15.147], [2.534, 2.893, 17.212]]}, "run_times": ["melt and quench of 2 cells with the learned potential PET-MAD, 64 runs (169 atoms): 2,224 to 4,476 s each on 4 vCPUs (AMD EPYC, Intel Xeon).", "r²SCAN relaxation, 128 runs (169 atoms): 119 to 1,225 s each on 16 vCPUs (AMD EPYC, Intel Xeon).", "HSE06 single point, 4 runs (169 atoms): 440 to 830 s each on 16 vCPUs (AMD EPYC, Intel Xeon)."]}